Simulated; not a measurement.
{"fragment": "H", "formula": "H", "covered_by": "CH3*, 8 in the cell, or 7.5 a nm²", "face": "Rh(211)", "about": "Part of a network of reactions for the thermal atomic layer deposition of Rh on itself. The slab was cut from the crystal at rev-vdW-DF2's lattice (a = 3.811 Å), and is 8.4 Å thick, with its lowest 50% of atoms held. It has (111) terraces three atoms wide, between (100) steps. In rev-vdW-DF2's tests of this slab with Cl, CO and an adatom, a finer k-mesh than the energies' moved an energy of adsorption by up to 0.02 eV (1.3%), a wider cell (where the site was the same) by 0.006 eV (0.4%), and more held layers by 0.03 eV (1.7%), where the percentages are of those energies' mean size. The clean slab has no moment in rev-vdW-DF2, but r²SCAN+rVV10 has a magnetic state that is 2 meV an atom lower, which isn't used.", "method": "Plane-wave PAW DFT in our DFT code. rev-vdW-DF2 made the structures and vibrations, from starts that learned potentials proposed, and r²SCAN+rVV10, optB88-vdW and RPBE are single points on those structures. optB88-vdW is close kin to rev-vdW-DF2, so their agreement shows little. RPBE has no dispersion, so it binds large fragments too weakly, to the slab and to each other. A star marks what is adsorbed. Energies are electronic, with no zero-point energy unless they say so. PET-MAD ran with D3 dispersion. The slab is Rh72, with its lowest 36 atoms held, in a cell of 1.07 nm² by 25 Å, with a dipole correction. Its k-mesh is 2×2 shifted for structures and 3×3 for energies, which are extrapolated from a Gaussian smearing of 0.2 eV. Each energy had a search for lower electronic states. rev-vdW-DF2's also tested for a magnet, and the other methods have spin only where it found one. In a bond or a structure the slab's atoms are marked (s) and the layer's (l), and z is from the slab's highest atom under the layer alone. Atoms count as bonded within 1.22 times the sum of their covalent radii plus 0.1 Å, and hollows of different stacking aren't told apart. Wavenumbers are with the slab held still, so by the reduced mass the stretch of a bond to one of its atoms is too low, by up to about half where that atom is much the lighter. The layer is held still too, so the stretch of a heavy atom's bond to one of its light atoms can be several times too low. The layer's copies are spectators, and whatever the equation names is added to them. Every structure has that same count, which stay whole on the slab but are arranged anew, and its energy is taken against the layer alone, as its own search arranged it, which needn't be the lowest way. What is added can squeeze the spectators into the rest of a small cell, which can cost more than on a wide face at this coverage. Only a metal atom that is added, bare or in a complex, may bond to spectators, and not if one of its ligands is their like. Any other bond to one counts as another species, and so as another step. Whether such a layer would form, or last at a process's temperature, isn't tested here.", "the_layer_alone_in_rev-vdW-DF2": {"copies_by_their_bonds": {"C to 1 Rh": 6, "C to 2 Rh; H to 1 Rh": 2}}, "known_errors": ["Against 9 binding energies of H, O and small molecules on Ru, Rh and Ir, derived from measurements, the mean absolute error was 0.33 eV (29% of the mean size) in rev-vdW-DF2, 0.49 (43%) in r²SCAN+rVV10, 0.33 (29%) in optB88-vdW and 0.29 (25%) in RPBE. In rev-vdW-DF2, all of them were too strong. RPBE's error is mostly that of NH₃ and two alkanes, which it binds too weakly or not at all. In rev-vdW-DF2, 7 differences between them of over 0.2 eV (0.61 on average) were 25% off, and 100% had the right sign. So rev-vdW-DF2 missed our pass mark (0.2 eV and 25%, with differences under 50% off and 85% right in sign). Trends between faces are barely tested. No measured case had a halogen, a precursor or a large ligand, or was on Mo or a compound.", "That check is of clean faces. Among spectators only two values were checked, water's binding among O on Ru and CO's barrier to burning among O on Rh (with 0.44 of a layer, against the measured 0.5), and the mean absolute error was 0.18 eV (20% of the mean size) in rev-vdW-DF2, 0.33 (37%) in r²SCAN+rVV10, 0.18 (21%) in optB88-vdW and 0.27 (30%) in RPBE. These are too few for a pass.", "A lower arrangement may exist. A fragment that is no step's reactant has seldom had such a start.", "Of 161 random states and tops on covered faces, a search twice as long from another seed found one lower by over 0.1 eV for 29 (18%), by 1.12 eV at most, and only a higher one for 25. It found one for 1 of the 2 that had none.", "In 14 random cases with no spin in the narrower cells, VASP's r²SCAN+rVV10 gave the saddles' heights over their two ends within 0.008 eV of this program's on average (1.0% of their mean size), and 0.04 eV at worst."], "search": "The learned potential PET-MAD relaxed 68 starts, and then 32 changes to the lowest. Some were set aside, as a spectator rose out of contact with the slab (4 starts); a spectator broke up (4 starts). Another learned potential relaxed the lowest again. DFT relaxed 5 of the proposed structures.", "reaction": "0.5 H2(g) → H*", "its_energy_eV": {"covered": {"rev-vdW-DF2": -0.36, "r²SCAN+rVV10": -0.47, "optB88-vdW": -0.29, "RPBE": -0.16, "range": "0.31 eV, 97% of their mean size (0.18 eV without RPBE)", "signs": "agree"}, "clean": {"rev-vdW-DF2": -0.56, "r²SCAN+rVV10": -0.68, "optB88-vdW": -0.52, "RPBE": -0.43}}, "rise_from_the_clean_face_eV": {"rev-vdW-DF2": 0.2, "r²SCAN+rVV10": 0.21, "optB88-vdW": 0.23, "RPBE": 0.27, "range": "0.07 eV, 31% of their mean size (0.03 eV without RPBE)", "signs": "agree"}, "in_rev-vdW-DF2": {"bonded": "H to 3 Rh", "bonded_on_the_clean_face": "H to 2 Rh", "bonds_to_the_slab_Å": {"H1–Rh(s)": [1.83, 1.83, 1.85]}, "bader_charge_e": -0.14, "work_function_eV": {"the_layer_alone": 4.63, "with_it": 4.64}, "wavenumbers_cm-1": "765 794 1133", "to_the_nearest_spectators_Å": ["H1–H(l) 2.57", "H1–H(l) 2.66", "H1–C(l) 3.06"], "structure_Å": "H1 0.00 0.00 -0.33; Rh(s) -1.35 0.54 -1.45; Rh(s) 0.80 -1.20 -1.47; Rh(s) 1.14 1.38 -0.78; H(l) -0.28 1.69 1.58; H(l) 1.68 -1.15 1.37; C(l) -1.57 -1.68 1.69"}, "run_times": ["a search for a fragment's layers with the learned potential PET-MAD (136 atoms): 6,248 s on 16 vCPUs (AMD EPYC).", "anneals by molecular dynamics, and relaxations with a learned potential, and not DFT (104 atoms): 113 s on one shared H100.", "relaxations with a learned potential, and not DFT, 2 runs (104 to 105 atoms): 2 s each on one shared H100.", "rev-vdW-DF2 relaxation of a slab in our DFT code, 9 runs (104 to 105 atoms): 109 to 346 s each on 16 vCPUs (AMD EPYC).", "rev-vdW-DF2 single point on a slab in our DFT code, with a search for lower electronic states, 4 runs (104 to 105 atoms): 39 to 982 s each on 16 vCPUs (AMD EPYC, Intel Xeon).", "a search for a fragment's poses with the learned potential PET-MAD (73 atoms): 53 s on 16 vCPUs (AMD EPYC).", "a search for a fragment's poses among spectators with the learned potential PET-MAD (105 atoms): 399 s on 16 vCPUs (Intel Xeon).", "r²SCAN+rVV10 single point on a slab in our DFT code, with a search for lower electronic states, 2 runs (104 to 105 atoms): 203 to 292 s each on 16 vCPUs (AMD EPYC, Intel Xeon).", "optB88-vdW single point on a slab in our DFT code, with a search for lower electronic states, 2 runs (104 to 105 atoms): 80 to 87 s each on 16 vCPUs (AMD EPYC).", "RPBE single point on a slab in our DFT code, with a search for lower electronic states, 2 runs (104 to 105 atoms): 49 to 59 s each on 16 vCPUs (AMD EPYC).", "rev-vdW-DF2 force constants of an adsorbate by finite differences in our DFT code (105 atoms): 103 s on 16 vCPUs (Intel Xeon)."]}